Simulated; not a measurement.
{"formula": "FeRh2Pt5", "space_group": "Fmmm", "property": "magnetic ground state among collinear orders", "method": {"name": "r²SCAN", "program": "dft", "known_error": "On metals of V to Ni other than oxides and halides in our tests, it told rightly whether a magnet has a net moment or is an antiferromagnet in 82 of 96, made strong magnets' net moments 14% too large on average, and gave moments to 13 of 22 that have no magnetic order. Its competing phases and elements may have used any of our builds. Put on one zero, their energies agreed within 0.13 meV per atom in nine of ten, but about one magnetic run in fifty ended in another state."}, "notes": ["The moments are spins alone, and a site's is that within a sphere whose radius is about 0.4 of its atom's shortest bond.", "A label such as Pt1 counts that element's sites, in the structure's order.", "The values with spin–orbit coupling rest on a further run, with no atom moved and the spins started along c. All the others leave it out.", "Moments that are too large can reverse the polarisation's sign, as they do in iron.", "r²SCAN puts the magnetic metals Cr, Fe and Co too low in energy beside many of their compounds, so one that has been made can seem unstable, most of all where that element is among its competing phases.", "In our tests r²SCAN made most magnetic metals' net moments too large, a few by over half. A weak moment can be several times too large, and even a large one may not be real.", "The magnetic orders were compared without spin–orbit coupling, which is strong on Rh, and can change which is lowest."], "caution": "Some of these results are doubtful; see the notes after them.", "structure": {"cell": {"a": 5.476, "b": 7.839, "c": 10.955}, "sites": [["Fe", "4a", 0, 0, 0], ["Rh", "8i", 0, 0, 0.2481], ["Pt", "4b", 0, 0, 0.5], ["Pt", "16j", 0.25, 0.25, 0.1252]], "relaxed_in": "r²SCAN", "starting_structure": "a calculated one from the Alexandria database"}, "values": {"magnetic_order": "ferromagnetic", "kind_of_order_is_decided_in_this_method": true, "net_moment_μB_per_formula_unit": 7.2, "magnetisation_T": 0.71, "site_moments_μB": {"Fe": 3.5, "Rh": 0.97, "Pt1": 0.32, "Pt2": 0.41}, "spin_polarisation_at_fermi_level_percent": -8, "with_spin_orbit": {"sizes_of_spin_moments_μB": {"Fe": 3.48, "Rh": 0.86, "Pt": 0.35}, "net_spin_moment_μB_per_formula_unit": 6.71}, "without_it_on_the_same_k_points": {"sizes_of_spin_moments_μB": {"Fe": 3.5, "Rh": 0.95, "Pt": 0.38}, "net_spin_moment_μB_per_formula_unit": 7.07}, "list_of_orders": [{"order": "parallel spins", "energy_meV_per_magnetic_atom": 0}, {"order": "spins opposed in 1/4 of the Fe–Fe pairs at 4.78 Å, 1/4 at 6.12 Å and 1/4 at 6.74 Å", "energy_meV_per_magnetic_atom": 62}, {"order": "spins opposed in half of the Fe–Fe pairs at 4.78 Å, half at 6.12 Å and none at 6.74 Å", "energy_meV_per_magnetic_atom": 69}, {"order": "spins opposed in half of the Fe–Fe pairs at 4.78 Å, half at 6.12 Å and all at 6.74 Å", "energy_meV_per_magnetic_atom": 100}, {"order": "spins opposed in all of the Fe–Fe pairs at 4.78 Å, none at 6.12 Å and all at 6.74 Å", "energy_meV_per_magnetic_atom": 125}]}, "ground_state": {"method": "r²SCAN", "program": "dft", "energy_above_hull_meV_per_atom": 38}, "notes_on_the_results": {"notes": ["By their coarse meshes of k-points, the list's energies can be several meV off.", "The polarisation is averaged over about 0.1 eV, and is negative since it favours the minority spin.", "This is the lowest state found from ten collinear starts. The list's distances and energies, per Fe, are from rougher runs with fewer k-points, on the structure relaxed from parallel spins. With the two compared states relaxed and with the full k-points, the best other state of short period (spins opposed in half of the pairs at 4.78 Å, half at 6.12 Å and half at 6.74 Å) lies 102 meV per Fe higher. An order that turns over less often, as with two layers up and two down, or unevenly, as with one spin in four, lies closer to parallel spins, at +53 meV per Fe with the full k-points, but isn't counted as the best other state. At least one more order whose period is longer than the shortest in its direction lies closer too, and isn't counted either. The list leaves out further states, from +107 up."]}}